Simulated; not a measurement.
{"formula": "HfTi3Mn4", "space_group": "P4/mmm", "property": "plasma frequency and Fermi velocity", "method": {"name": "r²SCAN", "program": "The DFT code and BoltzTraP2 26.3.1", "known_error": "In our tests on 28 metals, its plasma frequencies missed the measured ones by 13% in the median and were mostly too high, most of all in the magnets Fe and FeSn, at 1.7 and 2.6 times the measured."}, "notes": ["BoltzTraP2 interpolated the bands from 2520 irreducible k-points. The sums over the Fermi surface are at 300 K, without spin–orbit coupling. The plasma frequency is Drude's, unscreened. All electrons are taken to have one mean free path λ, which isn't calculated. Correlations that make electrons heavier are left out.", "These are the figures of the magnetic order that is given, and can change much with that order.", "The remaining notes are on the crystal's structure and ground state.", "r²SCAN can give a metal moments that are too large, or that the real one lacks, and can choose the wrong order."], "structure": {"cell": {"a": 4.428, "c": 6.345}, "sites": [["Hf", "1a", 0, 0, 0], ["Ti", "1b", 0, 0, 0.5], ["Ti", "1c", 0.5, 0.5, 0], ["Ti", "1d", 0.5, 0.5, 0.5], ["Mn", "4i", 0, 0.5, 0.2671]], "relaxed_in": "r²SCAN", "starting_structure": "a calculated one from the Alexandria database"}, "values": {"plasma_frequency_eV": 5.43, "rms_fermi_velocity_1e5_m_per_s": 3.74, "resistivity_times_mean_free_path_1e-16_ohm_m2": 7.23, "lowest_plasma_frequency_eV": 5.37, "highest_plasma_frequency_eV": 5.47, "resistivity_times_mean_free_path_along_best_axis_1e-16_ohm_m2": 6.98, "resistivity_times_mean_free_path_along_worst_axis_1e-16_ohm_m2": 7.8, "spin_polarisation_of_current_percent": 28}, "ground_state": {"method": "r²SCAN", "program": "dft", "energy_above_hull_meV_per_atom": 55, "magnetic_order": "ferrimagnetic"}, "notes_on_the_results": {"notes": ["The plasma frequency is 5.47 eV in the ab plane and 5.37 along c, with a root mean square of 5.43.", "The resistivity times λ is 6.98 × 10⁻¹⁶ Ω m² in the ab plane and 7.80 along c, with a harmonic mean of 7.23.", "The mean plasma frequency is 4.34 eV for the majority spin and 3.27 eV for the minority spin, which add in squares. In these sums the two spins have 0.28 and 0.97 states per eV and atom, with root-mean-square velocities of 6.31 and 2.56 × 10⁵ m/s. With one relaxation time, the current's spin polarisation is 28%, in favour of the majority spin."]}, "run_times": {"this_property": ["r²SCAN single point with band energies, 13 runs (8 atoms, 720 k-points, spin-polarised): from 12 s (bands at 72 k-points) to 46 s (bands at 630 k-points) on 16 vCPUs (Intel Xeon), summing to 6.0 min.", "BoltzTraP2, band interpolation and Boltzmann transport, 5 runs (8 atoms): from 11 s (20 bands, 168 irreducible k-points) to 61 s (20 bands, 2,520 irreducible k-points) on 4 vCPUs, summing to 2.0 min.", "Together these used 1.7 vCPU-hours."]}}